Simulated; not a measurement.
{"formula": "Mg2Pd3Sn", "space_group": "P-3m1", "property": "relaxed structure and formation energy", "method": {"name": "r²SCAN", "program": "dft", "known_error": "On alloys and other crystals with few anions or none in our tests, it missed measured formation enthalpies by 0.05 eV per atom and volumes by 1.5% on average. Its competing phases and elements may have used any of our builds. Put on one zero, their energies agreed within 0.13 meV per atom in nine of ten, but about one magnetic run in fifty ended in another state."}, "notes": ["A learned potential took the relaxation's first steps, and DFT finished it. No distortion of lower symmetry was looked for, except any that an order of spins or orbitals brings, so the crystal may be unstable against one.", "The values with spin–orbit coupling rest on a further run, with no atom moved. All the others leave it out.", "The hull is built from a list of measured and predicted phases of these elements, in the same method. Most of those were relaxed by a learned potential and then loosely by DFT, which in a few left the potential's cell as it was.", "In our tests the cohesive energies of 22 transition metals missed by 0.4 eV per atom on average, and a compound carries its elements' errors in proportion.", "The states at the Fermi level are averaged over about 0.1 eV.", "A label such as Pd1 counts that element's sites, in the structure's order.", "The formation energy is relative to hcp Mg, fcc Pd (ferromagnetic in r²SCAN, unlike the real metal; the moments lower that metal by about 10 meV per Pd atom) and grey Sn.", "Our list of phases has no other structure of this formula, so none was compared.", "r²SCAN puts grey tin, the reference for Sn, about 0.1 eV per atom too far below white tin, the metal (against the real difference in Mehl et al., arXiv:2010.07168). So a metal's formation energy can be about 0.1 eV too high for each Sn atom, as our fit to measured intermetallics also finds, with a wide scatter. That changes its energy above the hull only where elemental Sn is a competing phase."], "values": {"formation_energy_eV_per_atom": -0.695, "energy_above_hull_meV_per_atom": 0, "cohesive_energy_eV_per_atom": 3.86, "band_gap_eV": 0.0, "states_at_fermi_level_per_eV_per_atom": 0.33, "unenhanced_sommerfeld_coefficient_mJ_per_K2_per_mol_of_atoms": 0.78, "density_g_per_cm3": 8.22, "volume_Å3_per_atom": 16.38, "magnetic_order": "none", "formation_energy_with_spin_orbit_eV_per_atom": -0.689, "band_gap_with_spin_orbit_eV": 0.0, "states_at_fermi_level_with_spin_orbit_per_eV_per_atom": 0.33, "dimensions_of_bonding": 3, "is_polar": false, "nearest_neighbours_Å": {"Mg–Pd": 2.73, "Pd–Sn": 2.76}, "neighbours": {"Mg": "8 Pd at 2.73 to 2.79 Å, 3 Mg at 3.18 Å and 3 Sn at 3.21 Å", "Pd1": "2 Sn at 2.76 Å, 6 Mg at 2.77 Å and 6 Pd at 3.19 Å", "Pd2": "5 Mg (1 at 2.73, 3 at 2.78 and 1 at 2.79 Å), 3 Sn at 2.78 Å and 6 Pd (3 at 3.19 and 3 at 3.21 Å)", "Sn": "8 Pd (2 at 2.76 and 6 at 2.78 Å) and 6 Mg at 3.21 Å"}, "lowest_mixture_of_other_formulas": [{"formula": "Mg3Pd4Sn", "space_group": "I4/mmm", "share_of_atoms": 0.667, "formation_energy_eV_per_atom": -0.695, "structure_is_from": "Alexandria"}, {"formula": "MgPd2Sn", "space_group": "Fm-3m", "share_of_atoms": 0.333, "formation_energy_eV_per_atom": -0.666, "structure_is_from": "the Materials Project"}], "energy_above_that_mixture_meV_per_atom": -9}, "structure": {"cell": {"a": 4.534, "c": 5.52}, "sites": [["Mg", "2d", "1/3", "2/3", 0.1628], ["Pd", "1a", 0, 0, 0], ["Pd", "2d", "1/3", "2/3", 0.6687], ["Sn", "1b", 0, 0, 0.5]], "relaxed_in": "r²SCAN", "before_relaxation": {"source": "a calculated one from the Alexandria database", "space_group": "P-3m1", "cell": {"a": 4.569, "c": 5.568}, "sites": [["Mg", "2d", "1/3", "2/3", 0.1618], ["Pd", "1a", 0, 0, 0], ["Pd", "2d", "1/3", "2/3", 0.6681], ["Sn", "1b", 0, 0, 0.5]]}}, "notes_on_the_results": {"notes": ["The relaxed crystal is itself among the listed phases, one from Alexandria.", "No lower state came from starting with parallel spins."]}, "run_times": {"relaxation_and_ground_state": ["The learned potential PET-MAD, first guess at the structure, which DFT may not use (6 atoms): 15 s on 4 vCPUs (AMD EPYC).", "r²SCAN single point, 5 runs (6 atoms): from 7 s (448 k-points, light settings) to 12 s (972 k-points) on 4 vCPUs (AMD EPYC), summing to 48 s.", "r²SCAN relaxation (6 atoms, 448 k-points, 4 steps): 12 s on 4 vCPUs (AMD EPYC).", "r²SCAN relaxation (6 atoms, 972 k-points, 5 steps): 8 s on 16 vCPUs (AMD EPYC).", "r²SCAN single point with band energies (6 atoms, 525 k-points, bands at 231 k-points): 16 s on 4 vCPUs (AMD EPYC).", "r²SCAN single point with density of states (6 atoms, 243 k-points, 1,944-point k-mesh for the density of states): 9 s on 4 vCPUs (AMD EPYC).", "r²SCAN+SOC single point with density of states (6 atoms, 243 k-points, 1,944-point k-mesh for the density of states): 15 s on 16 vCPUs (AMD EPYC).", "Together these used 13 vCPU-minutes."]}}